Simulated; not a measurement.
{"formula": "LaYTe3", "space_group": "Cmcm", "property": "point defect", "of": {"defect": "N on Te's site", "site": ["Te", "4c", 0, 0.9134, 0.25]}, "method": {"name": "r²SCAN+rVV10 supercell at one k-point, searched from several starting structures in PBEsol, corrected for its size, and set against HSE06's band edges", "program": "VASP 6.6.1, with our DFT code for the band edges and the permittivity, and pydefect 0.10.1 for the correction", "known_error": "Twenty-four acceptors' levels were 0.26 eV from measured ones on average, and mostly too deep; formation energies were 0.5 eV off for Schottky and Frenkel pairs, nearly all in halides, and a like calculation of neutral oxygen vacancies was 0.8 eV off."}, "notes": ["Charges from +1 to −1 were calculated, in a supercell of 50 atoms whose images lie 10.9 Å apart. There, at one mean-value k-point, away from Γ, VASP relaxed eleven defect structures with PBEsol, and then, with r²SCAN+rVV10, the best at each charge that the defect held. A relaxation stops, often at its first step in the second functional, once it is predicted to gain under 4 meV more in the first or 8 meV in the second, and that gain is counted. One that runs out of steps may have up to 50 meV left. The size correction (after Kumagai and Oba) uses a static permittivity of 17 to 20 by axis. Of two sites it is on the one that is lowest at a charge of −1, by 0.72 eV in PBEsol. Its other charges were started only there, and on another site its levels may differ.", "N₂ is taken as no richer than at 1000 K and 1 bar, and all else is at 0 K.", "Only the nearest neighbours are listed, so longer bonds may be left out.", "The remaining notes are on the crystal's structure and ground state.", "With spin–orbit coupling a gap in r²SCAN+rVV10 is usually too narrow, so it needn't be nearer the real one than the gap without."], "caution": "Some of these results are doubtful; see the notes after them.", "structure": {"cell": {"a": 4.362, "b": 14.216, "c": 10.85}, "sites": [["La", "4c", 0, 0.25, 0.25], ["Y", "4a", 0, 0, 0], ["Te", "4c", 0, 0.9134, 0.25], ["Te", "8f", 0, 0.3549, 0.562]], "relaxed_in": "r²SCAN+rVV10", "starting_structure": "a calculated one from the Alexandria database"}, "values": {"host_band_gap_eV": 0.57, "stable_charges": [0, -1], "transition_levels": [{"charges": "0/-1", "above_valence_band_eV": 0.02, "below_conduction_band_eV": 0.55, "kind": "shallow acceptor"}], "formation_energy_with_fermi_level_at_valence_band_top_eV": {"0": 1.61, "-1": 1.63}, "formation_energy_with_fermi_level_in_mid_gap_eV": 1.34, "growth_for_these_energies": {"favours_the_defect": "most", "chemical_potentials_from_elements_at_0_K_eV": {"N": -1.03, "Te": -0.76}, "in_equilibrium_with": ["N₂ gas at 1000 K and 1 bar", "solid Y₂Te₃ from the Materials Project", "solid Y₃NTe₃ from the Materials Project"]}}, "ground_state": {"method": "r²SCAN+rVV10", "program": "our DFT code", "energy_above_hull_meV_per_atom": 5, "magnetic_order": "none"}, "notes_on_the_results": {"notes": ["Aligned by the mean electrostatic potential, HSE06's valence-band top lies 0.19 eV below r²SCAN+rVV10's, and its conduction-band bottom 0.07 eV above r²SCAN+rVV10's, whose gap is 0.31 eV with the supercell's settings. These values leave out spin–orbit coupling, which narrows the ground state's gap by 0.17 eV. Unless it is said below, a deep level stays put while those edges move, so its depth changes by that edge's shift.", "The level (0/−1) is shallow: no deeper state of its hole was found by a search that began in PBEsol, and a hydrogen-like model with a calculated band mass of 0.44 free-electron masses binds it by roughly 0.017 eV.", "At a charge of −1, it has 2 Y at 2.30 Å and 2 La at 2.51 Å, where Te had 2 Y at 2.98 Å and 2 La at 3.19 Å, and lies 0.3 Å off the site, and 2 Y atoms have moved 0.8 Å towards the defect's site.", "These energies put the crystal 5 meV per atom above its competing phases of other formulas, which is within the functional's error, so it is taken as level with them, which narrows the chemical potentials' range or fixes them.", "Much of the conduction-band bottom lies on La, whose 4f levels r²SCAN+rVV10 misplaces, so the defect's levels are less sure than usual.", "With the Fermi level at the valence-band top, the formation energy is 3.51 eV at a charge of +1. By these runs that charge is never stable, and in a larger cell the defect may not keep it.", "The remaining notes are on the crystal's structure and ground state.", "In r²SCAN+rVV10, a gap as narrow as this crystal's is often half the real one, or less."]}, "run_times": {"this_property": ["Our DFT code, r²SCAN single point, 2 runs (10 atoms): 12 s (48 k-points) and 18 s (108 k-points) on 4 vCPUs (AMD EPYC).", "Our DFT code, r²SCAN single point with band energies (10 atoms, 80 k-points, bands at 102 k-points): 14 s on 16 vCPUs (AMD EPYC).", "Our DFT code, r²SCAN single point with band energies (10 atoms, 80 k-points, bands at 19 k-points): 16 s on 4 vCPUs (AMD EPYC).", "Our DFT code, HSE06 single point with band energies (10 atoms, 48 k-points, bands at 1 k-point): 4.0 min on 16 vCPUs (AMD EPYC).", "Our DFT code, r²SCAN single point with band energies (10 atoms, 81 k-points, bands at 4 k-points): 12 s on 4 vCPUs (AMD EPYC).", "Our DFT code, r²SCAN DFPT Γ-point phonons, permittivity and Born charges with their ground state (10 atoms, 108 k-points, further k-points of its own for the field's response): 1.9 min on 16 vCPUs (AMD EPYC).", "pydefect, finite-size charge corrections, 10 runs: 2 to 4 s each on 4 vCPUs, summing to 28 s.", "Its runs, timed or not, include those on the perfect crystal, and any on an element, but not those behind its hull of competing phases."]}}